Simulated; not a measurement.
{"formula": "Sr2FeAuO6", "space_group": "C2/m", "property": "relaxed structure and formation energy", "method": {"name": "r²SCAN+U (U = 2.5 eV on Fe)", "program": "our DFT code", "known_error": "On oxides and halides with a U in our tests, it missed measured formation enthalpies by 0.03 eV per atom and volumes by 1% on average. Its competing phases and elements may have used any of our builds. Put on one zero, their energies agreed within 0.13 meV per atom in nine of ten, but about one magnetic run in fifty ended in another state."}, "notes": ["A learned potential took the relaxation's first steps, and DFT finished it. No distortion of lower symmetry was looked for, except any that an order of spins or orbitals brings, so the crystal may be unstable against one.", "The values with spin–orbit coupling rest on a further run, with no atom moved and the spins started along c. All the others leave it out. In our tests on six compounds, our DFT code and VASP differed by 0.01 eV per atom on average in the coupling's effect on the formation energy.", "The hull is built from a list of measured and predicted phases of these elements, in the same method. Most of those were relaxed by a learned potential and then loosely by DFT, which in a few left the potential's cell as it was.", "The energies of the metals with a U, and of O₂, F₂ and Cl₂, each have a shift that is fitted to measured formation enthalpies.", "A label such as O1 counts that element's sites, in the structure's order.", "The formation energy is relative to fcc Sr (ferromagnetic in r²SCAN, unlike the real metal; the moments lower that metal by about 8 meV per Sr atom), Fe's fitted energy, fcc Au and O₂'s fitted energy.", "Our list of phases has no other structure of this formula, so none was compared.", "Its gap is called direct or indirect in the zone of the magnetic cell, which is twice as large as the crystal's primitive cell and folds its bands.", "In our tests on oxides, the gap in r²SCAN with a U missed measured ones by 0.5 eV on average, and was about as often too wide as too narrow.", "r²SCAN+U can choose the wrong magnetic order, or give one to a crystal that really has none."], "values": {"formation_energy_eV_per_atom": -1.839, "energy_above_hull_meV_per_atom": 73, "band_gap_eV": 0.99, "gap_is_direct": false, "least_direct_gap_eV": 1.16, "density_g_per_cm3": 7.06, "volume_Å3_per_atom": 12.32, "magnetic_order": "antiferromagnetic", "kind_of_order_is_decided_in_this_method": true, "net_moment_μB_per_formula_unit": 0.0, "formation_energy_with_spin_orbit_eV_per_atom": -1.861, "band_gap_with_spin_orbit_eV": 1.03, "dimensions_of_bonding": 3, "is_polar": false, "nearest_neighbours_Å": {"Fe–O": 1.97, "Au–O": 2.01, "Sr–O": 2.5}, "neighbours": {"Sr": "11 O at 2.50 to 2.99 Å [1 more O at 3.16 Å]", "Fe": "6 O (2 at 1.97 and 4 at 1.99 Å) [FeO₆ octahedron]", "Au": "6 O at 2.01 Å [AuO₆ octahedron]", "O1": "1 Fe at 1.97 Å, 1 Au at 2.01 Å (Fe–O–Au 160°) and 3 Sr (1 at 2.50 and 2 at 2.80 Å)", "O2": "1 Fe at 1.99 Å, 1 Au at 2.01 Å (Fe–O–Au 165°) and 4 Sr (1 at 2.59, 1 at 2.60 and 2 at 2.99 Å)"}, "shortest_distances_of_other_pairs_Å": {"Sr–Fe": 3.4, "Sr–Au": 3.4, "Sr–Sr": 3.92, "Fe–Au": 3.92}, "lowest_mixture_of_other_formulas": [{"formula": "SrFeO3", "space_group": "Pm-3m", "share_of_atoms": 0.5, "formation_energy_eV_per_atom": -2.236, "structure_is_from": "the Materials Project"}, {"formula": "SrAu2O4", "space_group": "I4_1/a", "share_of_atoms": 0.35, "formation_energy_eV_per_atom": -1.329, "structure_is_from": "the Materials Project"}, {"formula": "SrO2", "space_group": "C2/c", "share_of_atoms": 0.15, "formation_energy_eV_per_atom": -2.196, "structure_is_from": "OQMD"}], "energy_above_that_mixture_meV_per_atom": 73}, "structure": {"cell": {"a": 9.668, "b": 5.559, "c": 5.653, "beta": 125.79}, "sites": [["Sr", "4i", 0.2501, 0, 0.7536], ["Fe", "2a", 0, 0, 0], ["Au", "2d", 0, 0.5, 0.5], ["O", "4i", 0.2474, 0, 0.3094], ["O", "8j", 0.0341, 0.2484, 0.7862]], "relaxed_in": "r²SCAN+U (U = 2.5 eV on Fe)", "before_relaxation": {"source": "a calculated one from the Alexandria database", "space_group": "R-3", "cell": {"a": 5.728, "c": 13.595}, "sites": [["Sr", "6c", 0, 0, 0.2502], ["Fe", "3a", 0, 0, 0], ["Au", "3b", 0, 0, 0.5], ["O", "18f", 0.0019, 0.4376, 0.7487]]}}, "notes_on_the_results": {"notes": ["The crystal's relaxation began in space group R-3 with 10 atoms in the primitive cell, and didn't keep that symmetry.", "Through its 11 O, Sr shares faces with 4 Sr, 3 Fe and 3 Au, edges with 2 Sr, 1 Fe and 1 Au, and corners with 10 Sr. Through its 6 O, Fe shares faces with 6 Sr, edges with 2 Sr, and corners with 6 Au. Through its 6 O, Au shares faces with 6 Sr, edges with 2 Sr, and corners with 6 Fe.", "The SrO₂ in the mixture lies 9 meV per atom below a measured form, which is in space group I4/mmm (COD 1010114).", "Occupations of the d shells' natural orbitals, out of 1 for each spin, with U = 2.5 eV on Fe: Fe, majority 1.00 × 3, 0.95 × 2 and minority 0.25 × 2, 0.14 × 2, 0.13."]}, "run_times": {"relaxation_and_ground_state": ["The learned potential PET-OMat, first guess at the structure, which DFT may not use (10 atoms): 10 s on 4 vCPUs (AMD EPYC).", "Our DFT code, r²SCAN+U single point, 5 runs (10 atoms): from 8 s (80 k-points, spin-polarised) to 12 s (6×6×6 k-mesh, spin-polarised, light settings) on 4 vCPUs (AMD EPYC), summing to 47 s.", "Our DFT code, r²SCAN+U single point, 6 runs (spin-polarised): from 7 s (10 atoms, 7×7×7 k-mesh) to 17 s (20 atoms, 108 k-points, light settings) on 16 vCPUs (AMD EPYC), summing to 68 s.", "Our DFT code, r²SCAN+U relaxation, 6 runs (spin-polarised): from 11 s (10 atoms, 162 k-points, 5 steps) to 88 s (20 atoms, 96 k-points, 16 steps) on 16 vCPUs (AMD EPYC), summing to 3.7 min.", "Our DFT code, r²SCAN+U single point with band energies, 4 runs (20 atoms, spin-polarised): from 11 s (24 k-points, bands at 14 k-points) to 67 s (168 k-points, bands at 156 k-points) on 16 vCPUs (AMD EPYC), summing to 2.4 min.", "Our DFT code, r²SCAN+U+SOC single point with band energies (20 atoms, 24 k-points, bands at 14 k-points): 84 s on 16 vCPUs (AMD EPYC).", "Together these used 2.4 vCPU-hours."]}}